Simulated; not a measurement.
{"formula": "Cs3NaRe6(CN)6Se8", "space_group": "Pmn2_1", "property": "effective masses", "method": {"name": "r²SCAN without spin–orbit coupling or phonons, as the bare bands' conductivity masses, averaged over each edge's carriers at 300 K", "program": "The DFT code and BoltzTraP2 26.3.1"}, "notes": ["A carrier's mass is the harmonic mean over directions.", "The distance to the next band is the least at one k-point, among the states within 0.1 eV of the edge.", "A density-of-states mass gives the effective density of states at 300 K, and can lie under the conductivity mass where a band isn't parabolic.", "Spin–orbit coupling on its heavy atoms can change the masses markedly.", "Coordinates of k are in the reciprocal axes of the conventional cell.", "The remaining notes are on the crystal's structure and ground state.", "The gap in r²SCAN is typically 20 to 30% too narrow, by our tests.", "With spin–orbit coupling a gap in r²SCAN is usually too narrow, so it needn't be nearer the real one than the gap without."], "caution": "Some of these results are doubtful; see the notes after them.", "structure": {"cell": {"a": 11.381, "b": 8.907, "c": 14.017}, "sites": [["Cs", "2a", 0, 0.0602, 0], ["Cs", "4b", 0.2339, 0.4438, 0.2646], ["Na", "2a", 0, 0.5545, -0.006], ["Re", "2a", 0, 0.0538, 0.3987], ["Re", "2a", 0, 0.9124, 0.6489], ["Re", "4b", 0.1158, 0.122, 0.5549], ["Re", "4b", 0.1158, 0.844, 0.4922], ["C", "2a", 0, 0.1569, 0.2651], ["C", "2a", 0, 0.8124, 0.7848], ["C", "4b", 0.2461, 0.303, 0.9607], ["C", "4b", 0.2453, 0.7317, 0.0834], ["N", "2a", 0, 0.2302, 0.1961], ["N", "2a", 0, 0.7445, 0.8561], ["N", "4b", 0.1638, 0.3775, 0.946], ["N", "4b", 0.1622, 0.657, 0.0941], ["Se", "2a", 0, 0.1846, 0.7051], ["Se", "2a", 0, 0.3185, 0.4645], ["Se", "2a", 0, 0.6479, 0.5832], ["Se", "2a", 0, 0.7825, 0.3418], ["Se", "4b", 0.2209, 0.0508, 0.4019], ["Se", "4b", 0.2218, 0.9178, 0.6444]], "relaxed_in": "r²SCAN", "starting_structure": "a calculated one from the Materials Cloud three-dimensional crystals database, as copied in the data set Massive Atomic Diversity"}, "values": {"electron_mass_mₑ": 4.5, "electron_masses_by_direction_mₑ": {"along b": 2.2, "along c": 7.4, "along a": 12}, "electron_density_of_states_mass_mₑ": 3.6, "effective_density_of_conduction_states_at_300_K_per_cm3": 1.7e+20, "conduction_bottom_at": "Γ", "distance_to_the_next_conduction_band_eV": 0.0, "hole_mass_mₑ": 12, "hole_masses_by_direction_mₑ": {"along b": 8.2, "along c": 13, "along a": 17}, "hole_density_of_states_mass_mₑ": 9.2, "effective_density_of_valence_states_at_300_K_per_cm3": 7e+20, "valence_top_at": "Γ", "distance_to_the_next_valence_band_eV": 0.0}, "ground_state": {"method": "r²SCAN", "program": "dft", "energy_above_hull_meV_per_atom": 0, "magnetic_order": "none"}, "notes_on_the_results": {"notes": ["With spin–orbit coupling the valence top is at the zone-boundary point k = (0.5, 0.5, 0.5), so the holes' masses may differ from these.", "The interpolation failed our checks on a uniform k-mesh of 54 points, so these masses are from one of 120, with any finer points near the band edges.", "The remaining notes are on the crystal's structure and ground state.", "The ground state's band edges weren't searched for again with spin–orbit coupling, so its gap with that may be too wide."], "on_the_method": {"known_error": "We have no test on bands as narrow as its electrons' and holes', whose masses depend strongly on the functional, and whose real carriers often hop as small polarons."}}, "run_times": {"this_property": ["r²SCAN single point with band energies, 12 runs (60 atoms, 8 k-points): from 82 s (bands at 27 k-points) to 29 min (bands at 320 k-points) on 16 vCPUs, summing to 2.0 h.", "BoltzTraP2, band interpolation and Boltzmann transport, 2 runs (60 atoms, 13 bands): 4 s (132 irreducible k-points) and 22 s (831 irreducible k-points) on 4 vCPUs (AMD EPYC).", "Together these used 33 vCPU-hours."]}}